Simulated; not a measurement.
{"property": "how strain changes a point defect's energies", "host": "fcc Al", "formula": "Al", "defect": "Cr on a site of Al", "symbol": "Cr_Al", "method": "Plane-wave PAW DFT, in a supercell of 108 sites with 8×8×8 k-points, Methfessel–Paxton smearing of 0.2 eV and the defect's own symmetry, at 0 K and without vibrations, dispersion or spin–orbit coupling. It started on that site and was rattled and relaxed, and no other site was searched. PBEsol relaxed the atoms to 0.005 eV/Å without strain, and to 0.01 at each strain of the series. r²SCAN and RPBE each moved the atoms again, without strain. Each method has its own lattice and elastic constants, and its cutoff's middle is 390 eV in PBEsol, 570 eV in r²SCAN and 390 eV in RPBE. Each relaxed cell was searched for lower electronic states of that symmetry. A strained one starts from the unstrained structure and magnetic order, so another form may come lower under strain. Dipoles come from the stress less the perfect supercell's, averaged over the defect's own symmetry.", "known_error": "On about 4×4×4 k-points the main method (PBEsol, or RPBE in Fe, Co and Ni) missed 63 measured volumes of solutes and vacancies in elemental metals by just over 25% of their mean size on average, with every clear sign right, which narrowly fails a mark that was set beforehand. It was worst in iron and for both vacancies that were checked, whose contractions came out about twice the measured ones. No compound was checked. The series' departures from straight lines depend on the k-mesh, and are unsure.", "definitions": "Strain and stress are positive in tension. The conventional cell's a lies along x and its b in the plane of x and y, and tensors are listed as xx, yy, zz, yz, xz and xy. The elastic dipole is minus the formation energy's slope in the strain, with the atoms' chemical potentials fixed. The relaxation volume is that energy's slope in the pressure, where 1 Å³ is 6.24 meV/GPa. It's the crystal's change of volume at a fixed number of sites. An atom's listed neighbours are only its nearest, and may leave out bonds that are over about a tenth longer. Under biaxial strain the crystal is a film on the named plane with a free face, and under uniaxial stress a bar along the named direction with free sides, both by linear elasticity.", "notes": ["At a biaxial strain of -2% in PBEsol, the defect may have changed its form, as its spin moved."], "host_crystal": {"space_group": "Fm-3m", "a_b_c_Å": {"PBEsol": [4.015, 4.015, 4.015], "r²SCAN": [3.994, 3.994, 3.994], "RPBE": [4.065, 4.065, 4.065]}, "volume_per_atom_Å3": {"PBEsol": 16.18, "r²SCAN": 15.93, "RPBE": 16.8}, "bulk_modulus_GPa": {"PBEsol": 82, "r²SCAN": 92, "RPBE": 76}, "elastic_constants_in_PBEsol_GPa": {"C11": 118, "C12": 64, "C44": 36}}, "structure_in_PBEsol": {"point_group_within_0.04_Å": "m-3m", "in_words": "One Cr has 12 Al at 2.75 Å, and lies on a site of Al, which in the perfect crystal has 12 neighbours at a mean 2.84 Å. The largest moments, in μB, are 1.56 on Cr.", "nearest_atoms_Å": ["Cr 0.00 0.00 0.00", "Al 1.95 1.95 0.00", "Al 1.95 0.00 1.95", "Al 1.95 0.00 -1.95", "Al -1.95 1.95 0.00", "Al -1.95 -1.95 0.00", "Al 0.00 -1.95 -1.95", "Al -1.95 0.00 1.95", "Al 0.00 1.95 1.95", "Al 0.00 -1.95 1.95", "Al 1.95 -1.95 0.00", "Al -1.95 0.00 -1.95", "Al 0.00 1.95 -1.95"]}, "change_in_the_cell's_moment_μB": {"PBEsol": 1.7, "r²SCAN": 3.2, "RPBE": 2.5}, "guest's_moment_μB": {"PBEsol": 1.6, "r²SCAN": 3.0, "RPBE": 2.4}, "Bader_charges_and_volumes_in_PBEsol": "Cr -0.35 e and 16.0 Å³", "elastic_dipole_eV": {"PBEsol": [-4.5, -4.5, -4.5, 0.0, 0.0, 0.0], "r²SCAN": [-1.9, -1.9, -1.9, 0.0, 0.0, 0.0], "RPBE": [-3.2, -3.2, -3.2, 0.0, 0.0, 0.0]}, "relaxation_volume_Å3": {"PBEsol": -8.8, "r²SCAN": -3.4, "RPBE": -6.8}, "slopes_of_the_formation_energy": {"meV_per_%_of_biaxial_strain": {"(1 1 1)": {"PBEsol": 50, "r²SCAN": 23, "RPBE": 35}}, "meV_per_%_of_strain_under_uniaxial_stress": {"[1 0 0]": {"PBEsol": 14, "r²SCAN": 7, "RPBE": 9}}}, "agreement_of_the_methods": "Each of the defect's volumes and slopes has 3 methods. Of the 3 that aren't close to zero, they agree on every sign, and their range is a median 54% of the largest size.", "series_in_PBEsol": {"hydrostatic_pressure": {"volume_change_%": [-1.5, 0.0, 1.5], "pressure_GPa": [1.28, 0.0, -1.19], "defect": {"change_in_formation_energy_meV": [-69, 0, 67], "mean_distance_from_Cr_to_its_12_nearest_Al_Å": [2.74, 2.754, 2.767]}}, "biaxial_strain_on_(1 1 1)": {"strain_%": [-2.0, -1.0, 0.0, 1.0, 2.0], "stress_GPa": [-3.16, -1.48, 0.0, 1.28, 2.36], "volume_change_per_unit_strain": 1.12, "defect": {"change_in_formation_energy_meV": [-110, -52, 0, 52, 100], "mean_distance_from_Cr_to_its_12_nearest_Al_Å": [2.729, 2.743, 2.754, 2.764, 2.774]}}, "uniaxial_stress_along_[1 0 0]": {"strain_%": [-1.0, 0.0, 1.0], "stress_GPa": [-0.74, 0.0, 0.73], "volume_change_per_unit_strain": 0.3, "defect": {"change_in_formation_energy_meV": [-11, 0, 16], "mean_distance_from_Cr_to_its_12_nearest_Al_Å": [2.751, 2.754, 2.756]}}}, "run_times": ["PBEsol relaxation, in the DFT code (108 atoms): 26 s on 32 vCPUs (AMD EPYC).", "PBEsol relaxation and search for lower states of the perfect supercell, in the DFT code (108 atoms): 41 s on 16 vCPUs (AMD EPYC).", "PBEsol relaxation and search for lower states, in the DFT code (108 atoms): 128 s on 32 vCPUs (AMD EPYC).", "PBEsol relaxations and searches for lower states under strain of the perfect supercell, in the DFT code, 3 runs (108 atoms): 75 to 304 s each on 16 vCPUs (AMD EPYC).", "PBEsol relaxations and searches for lower states under strain, in the DFT code, 3 runs (108 atoms): 280 to 3,296 s each on 32 vCPUs (AMD EPYC, Intel Xeon).", "r²SCAN relaxation and search for lower states of the perfect supercell, in the DFT code (108 atoms): 106 s on 16 vCPUs (AMD EPYC).", "r²SCAN relaxation and search for lower states, in the DFT code (108 atoms): 217 s on 32 vCPUs (Intel Xeon).", "RPBE relaxation and search for lower states of the perfect supercell, in the DFT code (108 atoms): 39 s on 16 vCPUs (AMD EPYC).", "RPBE relaxation and search for lower states, in the DFT code (108 atoms): 136 s on 32 vCPUs (Intel Xeon)."]}